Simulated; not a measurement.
{"formula": "La6Ge2Se3S", "space_group": "C2/m", "property": "plasma frequency and Fermi velocity", "method": {"name": "r²SCAN+rVV10", "program": "The DFT code and BoltzTraP2 26.3.1", "known_error": "In our tests on 28 metals, its plasma frequencies missed the measured ones by 13% in the median and were mostly too high, most of all in the magnets Fe and FeSn, at 1.7 and 2.6 times the measured."}, "notes": ["BoltzTraP2 interpolated the bands from 1171 irreducible k-points. The sums over the Fermi surface are at 300 K, without spin–orbit coupling. The plasma frequency is Drude's, unscreened. All electrons are taken to have one mean free path λ, which isn't calculated. Correlations that make electrons heavier are left out."], "structure": {"cell": {"a": 18.891, "b": 4.332, "c": 8.658, "beta": 103.66}, "sites": [["La", "4i", 0.1644, 0, 0.5885], ["La", "4i", 0.1688, 0, 0.0779], ["La", "4i", 0.4973, 0, 0.2552], ["Ge", "4i", 0.3358, 0, 0.1714], ["Se", "2a", 0, 0, 0], ["Se", "4i", 0.3338, 0, 0.6661], ["S", "2c", 0, 0, 0.5]], "relaxed_in": "r²SCAN+rVV10", "starting_structure": "a calculated one from the Alexandria database"}, "values": {"plasma_frequency_eV": 3.26, "rms_fermi_velocity_1e5_m_per_s": 5.97, "resistivity_times_mean_free_path_1e-16_ohm_m2": 28.4, "lowest_plasma_frequency_eV": 3.19, "highest_plasma_frequency_eV": 3.35, "resistivity_times_mean_free_path_along_best_axis_1e-16_ohm_m2": 27.2, "resistivity_times_mean_free_path_along_worst_axis_1e-16_ohm_m2": 30.0}, "ground_state": {"method": "r²SCAN+rVV10", "program": "dft", "energy_above_hull_meV_per_atom": 18, "magnetic_order": "none"}, "notes_on_the_results": {"notes": ["The plasma frequency is 3.35 eV at 29° from [101], 3.24 along b and 3.19 at 12° from [10−1], with a root mean square of 3.26. On their own k-mesh, these sums have 0.33 states per eV and atom at the Fermi level.", "The resistivity times λ is 27.2 × 10⁻¹⁶ Ω m² at 21° from the normal to the ab plane, 28.1 along b and 30.0 along [10−1], with a harmonic mean of 28.4."]}, "run_times": {"this_property": ["r²SCAN+rVV10 single point with band energies, 7 runs (12 atoms, 135 k-points): from 17 s (bands at 69 k-points) to 68 s (bands at 1,171 k-points) on 16 vCPUs (AMD EPYC), summing to 4.0 min.", "BoltzTraP2, band interpolation and Boltzmann transport, 4 runs (12 atoms, 4 bands): from 3 s (168 irreducible k-points) to 7 s (1,171 irreducible k-points) on 4 vCPUs (AMD EPYC), summing to 17 s.", "Together these used 66 vCPU-minutes."]}}